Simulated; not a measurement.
{"formula": "RuZnSn", "space_group": "I4/mmm", "property": "Mössbauer parameters", "of": {"nucleus": "99Ru"}, "method": {"name": "r²SCAN", "program": "dft", "known_error": "In our tests its isomer shifts missed 11 measured ones by 0.06 mm/s on average, of a range of 1.9."}, "notes": ["The parameters are for atoms at rest. Velocities are for the γ ray of 89.4 keV. The coupling is eQVzz, for the excited level's tabulated quadrupole moment Q of +231 mb (Stone, IAEA, INDC(NDS)-0833, 2021).", "The hyperfine field rests on the calculated magnetic order, leaves out its orbital and dipolar parts, which can be as large, and isn't given as a value. In our tests on two oxides, with parallel spins, it was 0.9 and 2.9 times the measured one.", "The isomer shift is against Ru metal, from the density at the nucleus by a straight line that is fitted to the measured shifts of 11 sites. Four of those are complex ions, which we calculated in salts of our own choice. We haven't compared this nucleus's calculated couplings with measured ones.", "Spin–orbit coupling is left out, which can move the gradients at and beside Sn. In our tests it moved some heavy elements' by next to nothing, and Bi's in Bi₂Se₃ by over half.", "The gradients are those of the magnetic state, whose order, uneven filling of the orbitals or slight distortion can give a site a gradient or an asymmetry that the structure's symmetry forbids.", "The remaining notes are on the crystal's structure and ground state.", "The magnetic orders were compared without spin–orbit coupling, which is strong on Ru, and can change which is lowest."], "caution": "The crystal's structure or ground state is in some doubt; see the notes after the results.", "structure": {"cell": {"a": 3.705, "c": 14.558}, "sites": [["Ru", "4e", 0, 0, 0.1222], ["Zn", "4c", 0, 0.5, 0], ["Sn", "4e", 0, 0, 0.3137]], "relaxed_in": "r²SCAN", "starting_structure": "a calculated one from the Alexandria database"}, "values": {"sites": {"Ru": {"isomer_shift_mm_per_s": -0.59, "quadrupole_coupling_mm_per_s": -0.42, "Vzz_1e21_V_per_m2": -5.39, "asymmetry": 0, "Vzz_axis": "along c (towards a neighbouring Sn)", "contact_hyperfine_field_T": null}}}, "ground_state": {"method": "r²SCAN", "program": "dft", "energy_above_hull_meV_per_atom": 61, "magnetic_order": "antiferromagnetic", "kind_of_order_is_decided_in_this_method": false}, "notes_on_the_results": {"notes": ["At Ru the calculation gives a contact hyperfine field of size 2.6 T.", "By Löwdin's projections, Ru's d orbitals hold 7.82 electrons, and dxy + dx²−y² − (dxz + dyz)/2 − dz² is −0.02, with z along the axis of Vzz. These counts move charge from anions to cations, so they compare only between sites with like neighbours, and to about 0.03 electron. A positive imbalance makes Vzz more positive, but uneven p orbitals, which aren't counted, often outweigh it.", "The remaining notes are on the crystal's structure and ground state.", "The magnetic order is undecided, since the lowest states are too close to rank with confidence. Only some starts reach its moments, and DFT often gives such a metal moments that the real one lacks, so this one's may not be real."]}, "run_times": {"this_property": ["r²SCAN single point with electric field gradients, 2 runs (12 atoms, spin-polarised): 20 s (484 k-points) and 24 s (864 k-points) on 16 vCPUs (AMD EPYC).", "r²SCAN single point (12 atoms, 512 k-points, spin-polarised): 28 s on 16 vCPUs (AMD EPYC).", "Together these used 19 vCPU-minutes."]}}